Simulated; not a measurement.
{"formula": "ErTaO4", "space_group": "P2/c", "property": "effective masses", "method": {"name": "r²SCAN without spin–orbit coupling or phonons, as the bare bands' conductivity masses, averaged over each edge's carriers at 300 K", "program": "Our DFT code and BoltzTraP2 26.3.1", "known_error": "We have no test with 4f electrons in the core, and in our tests against HSE06 with spin–orbit coupling, r²SCAN's mean masses were 8% off for the electrons of 12 semiconductors and 13% off for the holes of nine, which were mostly too light."}, "notes": ["A carrier's mass is the harmonic mean over directions.", "The distance to the next band is the least at one k-point, among the states within 0.1 eV of the edge.", "Spin–orbit coupling on its heavy atoms can change the masses markedly.", "Real 4f levels, which are left out, can lie within the gap, and then take the place of a band edge.", "Coordinates of k are in the reciprocal axes of the conventional cell.", "The remaining notes are on the crystal's structure and ground state.", "Er is calculated as trivalent, with its 4f electrons held in the core, so their moment and levels are left out. Its PAW file is pslibrary's, regenerated with an added f projector that was set by agreement with VASP.", "The gap in r²SCAN is usually too narrow, but the 4f levels that are left out, above all Pr's and Tb's, can really lie inside a wide gap, and make the real one narrower still.", "The ground state's values with spin–orbit coupling are our DFT code's without it, plus the changes that VASP finds in r²SCAN, since our DFT code can't add it with our PAW files that hold 4f electrons in the core."], "values": {"electron_mass_mₑ": 2.0, "electron_masses_by_direction_mₑ": {"at 36° from c": 1.3, "at 36° from the normal to the bc plane": 2.6, "along b": 2.9}, "electron_density_of_states_mass_mₑ": 3.3, "effective_density_of_conduction_states_at_300_K_per_cm3": 1.5e+20, "conduction_bottom_at": "near k = (0.34, 0.5, 0.35)", "distance_to_the_next_conduction_band_eV": 0.12, "hole_mass_mₑ": 2.3, "hole_masses_by_direction_mₑ": {"at 36° from c": 1.3, "along b": 3.2, "at 36° from the normal to the bc plane": 4.2}, "hole_density_of_states_mass_mₑ": 2.4, "effective_density_of_valence_states_at_300_K_per_cm3": 9.1e+19, "valence_top_at": "Γ", "distance_to_the_next_valence_band_eV": 0.1}, "structure": {"cell": {"a": 5.077, "b": 5.405, "c": 5.265, "beta": 96.34}, "sites": [["Er", "2e", 0, 0.2344, 0.25], ["Ta", "2f", 0.5, 0.6978, 0.25], ["O", "4g", 0.2495, 0.0802, 0.596], ["O", "4g", 0.2655, 0.4375, 0.9913]], "relaxed_in": "r²SCAN", "starting_structure": "a calculated one from the Materials Project"}, "ground_state": {"method": "r²SCAN", "program": "our DFT code", "energy_above_hull_meV_per_atom": 0, "magnetic_order_without_4f_moments": "none"}, "run_times": {"this_property": ["Our DFT code, r²SCAN single point with band energies, 2 runs (12 atoms, 72 k-points): 7 s (bands at 1 k-point) and 14 s (bands at 111 k-points) on 4 vCPUs (AMD EPYC).", "Our DFT code, r²SCAN single point with band energies, 4 runs (12 atoms, 72 k-points): from 8 s (bands at 256 k-points) to 13 s (bands at 320 k-points) on 16 vCPUs (AMD EPYC), summing to 42 s.", "BoltzTraP2, band interpolation and Boltzmann transport (12 atoms, 7 bands, 617 irreducible k-points): 12 s on 4 vCPUs (Intel Xeon).", "Together these used 13 vCPU-minutes."]}}